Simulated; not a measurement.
{"formula": "SrCaPt", "space_group": "Pnma", "property": "surface energy and work function", "of": {"face": "(1 0 1)", "termination": "SrPt, with Sr at 0.30 Å beneath it as cut"}, "method": {"name": "r²SCAN on a slab", "program": "dft", "known_error": "In our r²SCAN tests, work functions were 0.2 eV too low on average and up to 0.7 (37 faces of 16 crystals), and five elements' mean surface energies within 21% of measurement; compounds' are untested."}, "notes": ["The surface stress is rough: in our test on one face of a metal, it went from 0.8 to 1.9 N/m with the mesh and the thickness.", "The cut breaks 10.7 Sr–Ca (3.64 to 3.77 Å), 10.7 Sr–Pt (3.34 Å), 7.1 Sr–Sr (3.93 Å) and 3.6 Ca–Pt (3.07 Å) bonds per nm², for the two new faces together.", "The slab is bare and stoichiometric. A learned potential (PET-OMat) chose its cut and starting positions, from which r²SCAN relaxed it. A reconstruction may have been missed, and no other thickness was tried.", "The values leave out spin–orbit coupling."], "structure": {"cell": {"a": 8.003, "b": 4.597, "c": 9.25}, "sites": [["Sr", "4c", 0.0265, 0.25, 0.1711], ["Ca", "4c", 0.1432, 0.25, 0.566], ["Pt", "4c", 0.2715, 0.25, 0.8789]], "relaxed_in": "r²SCAN", "starting_structure": "a guess, made by putting other elements into another crystal's structure, and relaxing or resizing it with learned potentials", "slab": {"atoms": 24, "thickness_A": 12.1, "surface_cell": {"a": 4.6, "b": 12.23, "gamma": 90.0}}}, "values": {"surface_energy_J_per_m2": 0.6, "work_function_eV": 2.7, "tensile_surface_stress_averaged_over_directions_N_per_m": 0.6, "outer_atoms_move_out_from_slab_middle_A": {"Pt": -0.46, "Sr": 0.12}}, "ground_state": {"method": "r²SCAN", "program": "dft", "energy_above_hull_meV_per_atom": 0, "magnetic_order": "none"}, "run_times": {"this_property": ["The learned potential PET-OMat, first guess at the structure, which DFT may not use (12 atoms): 10 s on 4 vCPUs (AMD EPYC).", "The learned potential PET-OMat, screening and relaxations of candidate slabs, 3 runs (at most 112 atoms): from 31 s (1 face) to 3.6 min (13 faces) on 16 vCPUs (AMD EPYC), summing to 4.8 min.", "r²SCAN relaxation in a fixed cell, 3 runs (24 atoms, cell with vacuum, 4 steps): from 32 s (24 k-points) to 63 s (32 k-points) on 16 vCPUs (Intel Xeon), summing to 2.4 min.", "r²SCAN single point, 6 runs: from 20 s (12 atoms, 648 k-points) to 72 s (24 atoms, 72 k-points, cell with vacuum) on 16 vCPUs (Intel Xeon), summing to 5.8 min.", "Together these used 3.5 vCPU-hours.", "These runs were for 3 cuts of its faces together."]}}